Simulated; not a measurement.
{"formula": "Sc2SiO5", "space_group": "I4_1/amd", "property": "electric field gradients and quadrupole couplings", "method": {"name": "r²SCAN", "program": "dft", "known_error": "In our tests on 74 crystals, 83 quadrupole couplings of various elements lay typically 10% from the measured ones, and within 25% four times in five, though small ones can be far off."}, "notes": ["The gradients are for atoms at rest. Vzz is the tensor's principal value of largest size. A coupling is the size of eQVzz/h, for the isotope's tabulated quadrupole moment Q (Stone, IAEA, INDC(NDS)-0833, 2021). A site's number counts its element's sites in the structure's order.", "The remaining notes are on the crystal's structure and ground state.", "The gap in r²SCAN is typically 20 to 30% too narrow, by our tests."], "values": {"sites": {"Sc": {"Vzz_1e21_V_per_m2": -2.47, "asymmetry": 0.68, "Vzz_axis": "at 55° to its shortest bond (to O)", "isotope": "45Sc", "quadrupole_coupling_size_MHz": 13.1, "highest_NQR_line_MHz": 2.67}, "Si": {"Vzz_1e21_V_per_m2": 1.49, "asymmetry": 0.0}, "O1": {"Vzz_1e21_V_per_m2": 1.21, "asymmetry": 0.0, "isotope": "17O", "quadrupole_coupling_size_MHz": 0.752, "highest_NQR_line_MHz": 0.226}, "O2": {"Vzz_1e21_V_per_m2": 5.79, "asymmetry": 0.23, "isotope": "17O", "quadrupole_coupling_size_MHz": 3.58, "highest_NQR_line_MHz": 1.06}}}, "structure": {"origin_choice": 2, "cell": {"a": 5.586, "c": 12.716}, "sites": [["Sc", "8c", 0, 0, 0], ["Si", "4b", 0, 0.25, 0.375], ["O", "4a", 0, 0.75, 0.125], ["O", "16h", 0, 0.0025, 0.3062]], "relaxed_in": "r²SCAN", "starting_structure": "a calculated one from the Alexandria database"}, "ground_state": {"method": "r²SCAN", "program": "dft", "energy_above_hull_meV_per_atom": 65, "magnetic_order": "none"}, "notes_on_the_results": {"notes": ["The remaining notes are on the crystal's structure and ground state.", "Another structure of this formula, one from the Materials Project in space group C2/c, lies 49 meV per atom below the crystal."]}, "run_times": {"this_property": ["r²SCAN single point with electric field gradients (16 atoms, 200 k-points): 8 s on 4 vCPUs (AMD EPYC)."]}}